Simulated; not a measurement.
{"formula": "YAg6Ga2", "space_group": "P4/mmm", "property": "plasma frequency and Fermi velocity", "method": {"name": "r²SCAN", "program": "The DFT code and BoltzTraP2 26.3.1", "known_error": "In our tests on 28 metals, its plasma frequencies missed the measured ones by 13% in the median and were mostly too high, most of all in the magnets Fe and FeSn, at 1.7 and 2.6 times the measured."}, "notes": ["BoltzTraP2 interpolated the bands from 780 irreducible k-points. The sums over the Fermi surface are at 300 K, without spin–orbit coupling. The plasma frequency is Drude's, unscreened. All electrons are taken to have one mean free path λ, which isn't calculated. Correlations that make electrons heavier are left out."], "values": {"plasma_frequency_eV": 5.59, "rms_fermi_velocity_1e5_m_per_s": 7.51, "resistivity_times_mean_free_path_1e-16_ohm_m2": 12.4, "lowest_plasma_frequency_eV": 5.54, "highest_plasma_frequency_eV": 5.69, "resistivity_times_mean_free_path_along_best_axis_1e-16_ohm_m2": 12.2, "resistivity_times_mean_free_path_along_worst_axis_1e-16_ohm_m2": 12.9}, "structure": {"cell": {"a": 4.186, "c": 9.532}, "sites": [["Y", "1a", 0, 0, 0], ["Ag", "1b", 0, 0, 0.5], ["Ag", "1d", 0.5, 0.5, 0.5], ["Ag", "4i", 0, 0.5, 0.2888], ["Ga", "2h", 0.5, 0.5, 0.1252]], "relaxed_in": "r²SCAN", "starting_structure": "a calculated one from the Alexandria database"}, "ground_state": {"method": "r²SCAN", "program": "dft", "energy_above_hull_meV_per_atom": 53, "magnetic_order": "none"}, "notes_on_the_results": {"notes": ["The plasma frequency is 5.54 eV in the ab plane and 5.69 along c, with a root mean square of 5.59. On their own k-mesh, these sums have 0.39 states per eV and atom at the Fermi level.", "The resistivity times λ is 12.2 × 10⁻¹⁶ Ω m² in the ab plane and 12.9 along c, with a harmonic mean of 12.4."]}, "run_times": {"this_property": ["r²SCAN single point with band energies, 2 runs (9 atoms, 256 k-points): 20 s (bands at 56 k-points) and 27 s (bands at 126 k-points) on 4 vCPUs (AMD EPYC).", "r²SCAN single point with band energies, 5 runs (9 atoms, 256 k-points): from 12 s (bands at 312 k-points) to 28 s (bands at 320 k-points) on 16 vCPUs (AMD EPYC), summing to 92 s.", "BoltzTraP2, band interpolation and Boltzmann transport, 4 runs (9 atoms, 7 bands): from 8 s (126 irreducible k-points) to 14 s (780 irreducible k-points) on 4 vCPUs (AMD EPYC), summing to 40 s.", "Together these used 30 vCPU-minutes."]}}